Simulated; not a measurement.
{"formula": "Ti2Fe", "space_group": "Cmcm", "property": "relaxed structure and formation energy", "method": {"name": "r²SCAN", "program": "dft", "known_error": "On magnetic metals in our tests, it missed measured formation enthalpies by 0.08 eV per atom and volumes by 2% on average. Its competing phases and elements may have used any of our builds. Put on one zero, their energies agreed within 0.13 meV per atom in nine of ten, but about one magnetic run in fifty ended in another state."}, "notes": ["A learned potential took the relaxation's first steps, and DFT finished it. No distortion of lower symmetry was looked for, except any that an order of spins or orbitals brings, so the crystal may be unstable against one.", "The hull is built from a list of measured and predicted phases of these elements, in the same method. Most of those were relaxed by a learned potential and then loosely by DFT, which in a few left the potential's cell as it was.", "In our tests the cohesive energies of 22 transition metals missed by 0.4 eV per atom on average, and a compound carries its elements' errors in proportion.", "The states at the Fermi level are averaged over about 0.1 eV.", "A label such as Ti1 counts that element's sites, in the structure's order.", "The formation energy is relative to ω-Ti (lower in r²SCAN than its usual form) and ferromagnetic bcc Fe.", "r²SCAN puts the magnetic metals Cr, Fe and Co too low in energy beside many of their compounds, so one that has been made can seem unstable, most of all where that element is among its competing phases. In our tests, the formation energies of CoSb, Co₂P, Zr₂Co, HfCo₂, FeGe, FeSi and Cr₃Si lay about 0.1 to 0.2 eV per atom above measured ones, but those of Pt's alloys with Cr or Fe (CrPt₃, FePt, FePt₃ and Fe₃Pt) lay about as far below.", "r²SCAN can give a metal moments that are too large, or that the real one lacks, and can choose the wrong order."], "structure": {"cell": {"a": 3.053, "b": 13.014, "c": 4.347}, "sites": [["Ti", "4c", 0, 0.0771, 0.25], ["Ti", "4c", 0, 0.7716, 0.25], ["Fe", "4c", 0, 0.4217, 0.25]], "relaxed_in": "r²SCAN", "before_relaxation": {"source": "a calculated one from the Open Quantum Materials Database", "space_group": "Cmcm", "cell": {"a": 2.991, "b": 12.92, "c": 4.34}, "sites": [["Ti", "4c", 0, 0.0772, 0.25], ["Ti", "4c", 0, 0.7677, 0.25], ["Fe", "4c", 0, 0.4216, 0.25]]}}, "values": {"formation_energy_eV_per_atom": -0.118, "energy_above_hull_meV_per_atom": 34, "cohesive_energy_eV_per_atom": 4.8, "band_gap_eV": 0.0, "states_at_fermi_level_per_eV_per_atom": 0.71, "unenhanced_sommerfeld_coefficient_mJ_per_K2_per_mol_of_atoms": 1.68, "density_g_per_cm3": 5.83, "volume_Å3_per_atom": 14.39, "magnetic_order": "antiferromagnetic", "kind_of_order_is_decided_in_this_method": true, "net_moment_μB_per_formula_unit": 0.0, "dimensions_of_bonding": 3, "is_polar": false, "nearest_neighbours_Å": {"Ti–Fe": 2.48}, "neighbours": {"Ti1": "6 Fe (2 at 2.53 and 4 at 2.66 Å) and 8 Ti (2 at 2.93, 4 at 2.96 and 2 at 3.05 Å)", "Ti2": "2 Fe at 2.48 Å and 10 Ti at 2.71 to 3.05 Å", "Fe": "8 Ti (2 at 2.48, 2 at 2.53 and 4 at 2.66 Å) and 4 Fe (2 at 2.98 and 2 at 3.05 Å)"}, "lowest_mixture_of_other_formulas": [{"formula": "TiFe", "space_group": "Pm-3m", "share_of_atoms": 0.667, "formation_energy_eV_per_atom": -0.228, "structure_is_from": "the Materials Project"}, {"formula": "Ti", "share_of_atoms": 0.333}], "energy_above_that_mixture_meV_per_atom": 34}, "notes_on_the_results": {"notes": ["Another structure of this formula, one from the Materials Project in space group Fd-3m, lies 31 meV per atom above the crystal.", "The relaxed crystal is itself among the listed phases, one from OQMD."]}, "run_times": {"relaxation_and_ground_state": ["The learned potential PET-OMat, first guess at the structure, which DFT may not use (6 atoms): 10 s on 4 vCPUs (AMD EPYC).", "r²SCAN single point, 3 runs (6 atoms, spin-polarised): from 23 s (144 k-points) to 35 s (360 k-points, light settings) on 4 vCPUs (AMD EPYC), summing to 89 s.", "r²SCAN single point, 2 runs (12 atoms, 192 k-points, spin-polarised, light settings): 62 to 68 s each on 16 vCPUs (AMD EPYC).", "r²SCAN relaxation, 6 runs: from 15 s (12 atoms, 216 k-points, spin-polarised, 5 steps) to 21 s (6 atoms, 1,120 k-points, spin-polarised, 4 steps) on 16 vCPUs (AMD EPYC), summing to 1.8 min.", "r²SCAN relaxation (6 atoms, 450 k-points, 6 steps): 20 s on 4 vCPUs (AMD EPYC).", "r²SCAN single point, 15 runs: from 8 s (6 atoms, 360 k-points, light settings) to 22 s (6 atoms, 360 k-points, spin-polarised, light settings) on 4 vCPUs (AMD EPYC), summing to 4.0 min.", "r²SCAN single point, 13 runs (spin-polarised): from 11 s to 16 s (both of those: 12 atoms, 192 k-points, light settings) on 16 vCPUs (AMD EPYC), summing to 2.8 min.", "r²SCAN single point with band energies (12 atoms, 560 k-points, bands at 252 k-points, spin-polarised): 40 s on 16 vCPUs (AMD EPYC).", "Together these used 2.4 vCPU-hours."]}}